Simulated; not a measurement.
{"formula": "K2LaNb5O15", "space_group": "P4/mbm", "property": "spin–orbit splittings at the band edges", "method": {"name": "r²SCAN with spin–orbit coupling", "program": "dft", "known_error": "In our tests on 11 semiconductors with no atom heavier than tellurium, r²SCAN's split-off energies were typically 5% under the measured ones (in Carrier and Wei, arXiv:cond-mat/0403409), while its gaps are usually too narrow, and its spin splittings have had only one test against measurement (Sakano et al., arXiv:1205.3005)."}, "notes": ["The bands, and so the gap, were made self-consistent with spin–orbit coupling, with no atom moved.", "The crystal has an inversion, which with time reversal keeps every level twofold, so no band's spins are split.", "Coordinates of k are in the reciprocal axes of the conventional cell.", "The remaining notes are on the crystal's structure and ground state.", "The gap in r²SCAN is typically 20 to 30% too narrow, by our tests."], "values": {"r²SCAN_gap_without_the_coupling_eV": 2.43, "r²SCAN_gap_with_the_coupling_eV": 2.43, "valence_top_at": "near k = (0.33, 0.33, 0.5)", "conduction_bottom_at": "near k = (0.25, 0.25, 0)", "valence_spin_splitting_meV": 0, "valence_spin_splitting_coefficient_α_eV_Å": 0, "conduction_spin_splitting_meV": 0, "conduction_spin_splitting_coefficient_α_eV_Å": 0}, "structure": {"cell": {"a": 12.624, "c": 3.919}, "sites": [["K", "4g", 0.1709, 0.6709, 0], ["La", "2a", 0, 0, 0], ["Nb", "2c", 0, 0.5, 0.5], ["Nb", "8j", 0.0762, 0.2146, 0.5], ["O", "2d", 0, 0.5, 0], ["O", "4h", 0.2839, 0.7839, 0.5], ["O", "8i", 0.0789, 0.1936, 0], ["O", "8j", 0.0016, 0.6571, 0.5], ["O", "8j", 0.0606, 0.8664, 0.5]], "relaxed_in": "r²SCAN", "starting_structure": "a calculated one from the Materials Project"}, "ground_state": {"method": "r²SCAN", "program": "dft", "energy_above_hull_meV_per_atom": 0, "magnetic_order": "none"}, "notes_on_the_results": {"notes": ["Without the coupling, neither edge is a threefold level that lies clear of the other bands, so no split-off energy is given."]}, "run_times": {"this_property": ["r²SCAN+SOC single point with band energies (46 atoms, 16 k-points, with a search for the band edges over many further k-points): 39 s on 16 vCPUs (AMD EPYC)."]}}